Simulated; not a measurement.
{"formula": "Sr2TiO3F2", "space_group": "P4/nmm", "property": "point defect", "of": {"defect": "O vacancy", "site": ["O", "4f", 0.75, 0.25, 0.2948]}, "method": {"name": "r²SCAN supercell at one k-point, searched from several starting structures in PBEsol, corrected for its size, and set against HSE06's band edges", "program": "VASP 6.6.1, with our DFT code for the band edges and the permittivity, and pydefect 0.10.1 for the correction", "known_error": "Seven anion vacancies' levels were 0.6 eV from measured ones on average; formation energies were 0.5 eV off for Schottky and Frenkel pairs, nearly all in halides, and a like calculation of neutral oxygen vacancies was 0.8 eV off."}, "notes": ["In such a compound of Ti, HSE06's gap may be too wide as well as too narrow, and the levels' depths err with it. The edges' error also passes into the formation energies of charged states, and of those with a shallow or localised carrier.", "The remaining notes are on the crystal's structure and ground state.", "The gap in r²SCAN is typically 20 to 30% too narrow, by our tests."], "caution": "Some of these results are doubtful; see the notes after them.", "structure": {"origin_choice": 2, "cell": {"a": 3.778, "c": 15.694}, "sites": [["Sr", "2c", 0.25, 0.25, 0.0967], ["Sr", "2c", 0.25, 0.25, 0.3966], ["Ti", "2c", 0.25, 0.25, 0.7372], ["O", "2c", 0.25, 0.25, 0.8484], ["O", "4f", 0.75, 0.25, 0.2948], ["F", "2a", 0.75, 0.25, 0], ["F", "2c", 0.25, 0.25, 0.5566]], "relaxed_in": "r²SCAN", "starting_structure": "a calculated one from the Materials Cloud three-dimensional crystals database, as copied in the data set Massive Atomic Diversity"}, "values": {"host_band_gap_eV": 3.96, "stable_charges": [2, 1, 0], "further_charges_may_be_stable": true, "transition_levels": [{"charges": "+2/+1", "above_valence_band_eV": 2.48, "below_conduction_band_eV": 1.48}, {"charges": "+1/0", "above_valence_band_eV": 3.21, "below_conduction_band_eV": 0.75}], "formation_energy_with_fermi_level_at_valence_band_top_eV": {"+2": -4.93, "+1": -2.45, "0": 0.76}, "formation_energy_with_fermi_level_in_mid_gap_eV": -0.97, "growth_for_these_energies": {"favours_the_defect": "most", "chemical_potentials_from_elements_at_0_K_eV": {"O": -5.39}, "in_equilibrium_with": ["the phases into which the crystal would decompose, in its place", "solid SrTiO₃ from the Materials Project", "solid Ti₂O from the Materials Project", "solid Sr₄Ti₃O₁₀ from the Materials Project"]}, "opposite_growth": {"chemical_potentials_from_elements_at_0_K_eV": {"O": -1.1}, "in_equilibrium_with": ["the phases into which the crystal would decompose, in its place", "O₂ gas at 1000 K and 1 bar"], "adds_to_formation_energy_eV": 4.29}, "unpaired_electrons": {"+2": 0, "+1": 1, "0": 0}, "capture_of_a_carrier": {"charge_before": 1, "captures": "hole", "zero_phonon_line_eV": 2.48, "relaxation_energy_eV": 1.13, "mean_phonon_energy_meV": 59, "huang_rhys_factor": 19.1, "classical_barrier_to_nonradiative_capture_eV": 0.4, "emission_peak_if_radiative_eV": 1.35, "emission_width_at_300_K_eV": 0.67}}, "ground_state": {"method": "r²SCAN", "program": "our DFT code", "energy_above_hull_meV_per_atom": 75, "magnetic_order": "none"}, "notes_on_the_results": {"notes": ["Charges from +2 to 0 were calculated, in a supercell of 128 atoms whose images lie 10.7 Å apart. There, at one mean-value k-point, away from Γ, VASP relaxed seven defect structures with PBEsol, and then, with r²SCAN, the best at each charge that the defect held. A relaxation stops, often at its first step in the second functional, once it is predicted to gain under 4 meV more in the first or 8 meV in the second, and that gain is counted. One that runs out of steps may have up to 50 meV left. The size correction (after Kumagai and Oba) uses a static permittivity of 10 to 22 by axis. Of two sites it is on the one that is lowest at a charge of +2, by 0.89 eV in PBEsol. Its other charges were started only there, and on another site its levels may differ.", "Aligned by the mean electrostatic potential, HSE06's valence-band top lies 0.73 eV below r²SCAN's, and its conduction-band bottom 0.52 eV above r²SCAN's, whose gap is 2.70 eV with the supercell's settings. Unless it is said below, a deep level stays put while those edges move, so its depth changes by that edge's shift.", "At a charge of +2, its 2 nearest Ti (at first 1.95 Å away) move about 0.25 Å outwards. At a charge of +1, with one unpaired electron and 67% of the atoms' spin on two Ti, its 2 nearest Ti (at first 1.95 Å away) move about 0.15 Å outwards. At a charge of 0, its 2 nearest Ti (at first 1.95 Å away) move about 0.05 Å outwards.", "These energies put the crystal 75 meV per atom above its competing phases of other formulas, so it is taken as level with them, which narrows the chemical potentials' range or fixes them.", "At a charge of +1 the defect can capture a hole from the valence-band top, which frees 2.48 eV. The atoms then move, by 3.0 amu^½ Å in mass-weighted distance, and give 1.13 eV to phonons, so the emission peaks at 1.35 eV. Of that relaxation, 0.36 eV is the correction for the cell's size, mostly for the ions' polarisation beyond it. The motion and its forces are only those within the cell. By the forces that set off that motion, the phonons' mean energy is 59 meV, and so the Huang–Rhys factor is 19. That makes the band 0.61 eV wide at half its height in the cold, and 0.67 eV at 300 K. The two states' parabolas cross 0.40 eV up, which is the classical barrier to capture without light. Any error in HSE06's gap passes into these energies. Stiff modes rule the phonons' mean energy, so the Huang–Rhys factor is a lower bound. The hole is taken from its band's edge, though by this method it first traps itself in this crystal, by 0.42 eV, which would lower the zero-phonon line by as much. In our tests in GaN, this method's emission peaks were 0.15 to 0.9 eV too low.", "No run was made at a negative charge, since the search stops where PBEsol shows no level of the defect's own for more electrons, so such a state isn't ruled out.", "F₂ and O₂ are taken as no richer than at 1000 K and 1 bar, and all else is at 0 K. With the Fermi level less than 2.47 eV above the valence-band top its energy is below zero, so it would form until it had pushed the Fermi level back. No growth is in equilibrium with so unstable a crystal. Its own atoms' chemical potentials are on average 0.07 eV higher than those that are used, and one element's may be many times that, which would shift the formation energies, but not the levels."]}, "run_times": {"this_property": ["Our DFT code, r²SCAN single point (16 atoms, 36 k-points): 7 s on 4 vCPUs (AMD EPYC).", "Our DFT code, HSE06 single point with band energies (16 atoms, 36 k-points, bands at 2 k-points): 45 s on 16 vCPUs (AMD EPYC).", "Our DFT code, r²SCAN single point with band energies (16 atoms, 98 k-points, bands at 4 k-points): 12 s on 4 vCPUs (AMD EPYC).", "Our DFT code, r²SCAN DFPT Γ-point phonons, permittivity and Born charges with their ground state (16 atoms, 36 k-points, further k-points of its own for the field's response): 26 s on 16 vCPUs (AMD EPYC).", "pydefect, finite-size charge corrections, 8 runs: 2 to 4 s each on 4 vCPUs, summing to 27 s.", "Its runs, timed or not, include those on the perfect crystal, and any on an element, but not those behind its hull of competing phases."]}}